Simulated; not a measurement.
{"formula": "NaCr(SO4)2", "space_group": "C2/m", "property": "magnetic ground state among collinear orders", "method": {"name": "r²SCAN+U (U = 1 eV on Cr)", "program": "dft", "known_error": "On oxides and halides with a U in our tests, it told rightly whether a magnet has a net moment or is an antiferromagnet in 158 of 184, missed measured ordered moments by 0.3 μB on average, and gave an order to 10 of 11 that really have none. Its competing phases and elements may have used any of our builds. Put on one zero, their energies agreed within 0.13 meV per atom in nine of ten, but about one magnetic run in fifty ended in another state."}, "notes": ["The moments are spins alone, and a site's is that within a sphere whose radius is about 0.4 of its atom's shortest bond.", "In our tests on oxides, the gap in r²SCAN with a U missed measured ones by 0.5 eV on average, and was about as often too wide as too narrow."], "caution": "Some of these results are doubtful; see the notes after them.", "structure": {"cell": {"a": 7.952, "b": 5.152, "c": 7.058, "beta": 91.7}, "sites": [["Na", "2a", 0, 0, 0], ["Cr", "2c", 0, 0, 0.5], ["S", "4i", 0.3613, 0, 0.7184], ["O", "4i", 0.2423, 0, 0.5536], ["O", "4i", 0.2843, 0, 0.9003], ["O", "8j", 0.0284, 0.265, 0.2975]], "relaxed_in": "r²SCAN+U (U = 1 eV on Cr)", "starting_structure": "a calculated one from the Materials Project"}, "values": {"magnetic_order": "antiferromagnetic", "kind_of_order_is_decided_in_this_method": true, "net_moment_μB_per_formula_unit": 0.0, "site_moments_μB": {"Cr": [2.43, -2.43]}, "list_of_orders": [{"order": "the ground state's order (spins opposed in half of the Cr–Cr pairs at 4.74 Å and none at 7.06 Å)", "energy_meV_per_magnetic_atom": -3.0}, {"order": "spins opposed in half of the Cr–Cr pairs at 4.74 Å and all at 7.06 Å", "energy_meV_per_magnetic_atom": -3.0}, {"order": "parallel spins", "energy_meV_per_magnetic_atom": 0}, {"order": "spins opposed in none of the Cr–Cr pairs at 4.74 Å and all at 7.06 Å", "energy_meV_per_magnetic_atom": 0.0}, {"order": "spins opposed in all of the Cr–Cr pairs at 4.74 Å and all at 7.06 Å", "energy_meV_per_magnetic_atom": 0.9}]}, "ground_state": {"method": "r²SCAN+U", "program": "dft", "energy_above_hull_meV_per_atom": 0}, "notes_on_the_results": {"notes": ["By their coarse meshes of k-points, the list's energies can be several meV off.", "Spins are opposed in half of the Cr–Cr pairs at 4.74 Å and in all at 5.15 Å. The spins form alternating (110) layers, 4.3 Å apart.", "This is the lowest state found from seven collinear starts. The list's distances and energies, per Cr, are from rougher runs with fewer k-points, on the structure relaxed from parallel spins. With the full k-points, and relaxed only where that promised a gain, this state lies 3.0 meV per Cr below parallel spins. Relaxing this order promised next to no gain, so its structure is the one to which the parallel start relaxed. The list leaves out further states, from +1.0 up."]}}